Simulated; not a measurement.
{"formula": "Pu3Sb", "space_group": "Pm-3m", "property": "Mössbauer parameters", "of": {"nucleus": "121Sb"}, "method": {"name": "r²SCAN+rVV10", "program": "dft", "known_error": "In our tests its isomer shifts missed 16 measured ones by 0.5 mm/s on average, and its quadrupole couplings missed 83 measured ones of various elements, three of them Sb's, by 10% in the median."}, "notes": ["The parameters are for atoms at rest. Velocities are for the γ ray of 37.13 keV.", "The hyperfine field rests on the calculated magnetic order, leaves out its orbital and dipolar parts, and isn't given as a value. At Sb in Pd₂MnSb it was 15% too large (Phys. Rev. C 13, OSTI 7362589).", "The isomer shift is against InSb, from the density at the nucleus by a straight line that is fitted to the measured shifts of 16 sites. In our tests that line put InSb itself at +0.47 mm/s, and not at zero. How well it ranks similar crystals hasn't been tested.", "The values leave out spin–orbit coupling.", "The remaining notes are on the crystal's structure and ground state.", "A partly filled 5f shell has several states in r²SCAN, and a calculation can end in one that is up to 0.1 eV per atom above the lowest, with another gap and another ranking of the magnetic orders. In our tests, r²SCAN's volumes for metals with moments on plutonium ran from 6% too small to 10% too large.", "The ground state's moments on plutonium are the spins alone, without the orbital moments that spin–orbit coupling brings. The real moments on plutonium, and their order, may be quite different, and in many such metals they vanish.", "DFT can miss strong correlation in the 5f bands of plutonium, so the real states at the Fermi level may be quite different.", "r²SCAN+rVV10 can give a metal moments that are too large, or that the real one lacks, and can choose the wrong order."], "caution": "The crystal's structure or ground state is in some doubt; see the notes after the results.", "structure": {"cell": {"a": 4.73}, "sites": [["Pu", "3c", 0, 0.5, 0.5], ["Sb", "1a", 0, 0, 0]], "relaxed_in": "r²SCAN+rVV10", "starting_structure": "a calculated one from the Alexandria database"}, "values": {"sites": {"Sb": {"isomer_shift_mm_per_s": 1.87, "quadrupole_coupling_mm_per_s": 0, "contact_hyperfine_field_T": null}}}, "ground_state": {"method": "r²SCAN+rVV10", "program": "dft", "energy_above_hull_meV_per_atom": 0, "magnetic_order": "ferromagnetic"}, "notes_on_the_results": {"notes": ["At Sb the calculation gives a contact hyperfine field of −38.5 T, counted as positive along the crystal's net spin moment.", "By Löwdin's projections, Sb's valence shell holds 1.26 s and 3.22 p electrons. These counts move charge from anions to cations, so they compare only between sites with like neighbours, and to about 0.03 electron. In a few test crystals an s electron was worth about −19 mm/s of shift, and a p electron +1.", "The remaining notes are on the crystal's structure and ground state.", "Spin–orbit coupling takes the ground state's density of states at the Fermi level from 3.00 to 1.58 per eV per atom. So large a change may come from a sharp peak, and is then unreliable."]}, "run_times": {"this_property": ["r²SCAN+rVV10 single point with electric field gradients, 2 runs (4 atoms, spin-polarised): 27 s (3,456 k-points) and 57 s (9,826 k-points) on 16 vCPUs (Intel Xeon).", "r²SCAN+rVV10 single point (4 atoms, 2,048 k-points, spin-polarised): 2.1 min on 4 vCPUs (Intel Xeon).", "Together these used 31 vCPU-minutes."]}}